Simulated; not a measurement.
{"formula": "LaMg2GaGe", "space_group": "I4mm", "property": "orbital make-up of the electronic states", "method": {"name": "r²SCAN, with Löwdin's projections of the states", "program": "our DFT code", "known_error": "In our tests on 61 crystals, our DFT code and VASP agreed within 0.05 eV on a centre and 1 point on a share nine times in ten, but another choice of orbitals often changes a share by 10 to 60% of itself, and typically moves a centre by 0.1 eV, or by 0.3 for an early metal's d and 0.7 for a metal's p."}, "notes": ["Our DFT code projects the states on free atoms' orbitals, made orthogonal by Löwdin's method, and our own script averages over energy, so counts and shares are approximate.", "A shell's centre is the mean energy of the middle 80% of its filled states, over all its element's atoms, and its marks are the means around their 10% and 90% points. Its count includes its share of the bonds, so a formally empty shell has one too.", "Energies are from the Fermi level, and states are counted down to −12 eV, or −17 for La 5d, Ga 4s, Ga 4p, Ge 4s and Ge 4p. A shell may have gaps between its marks, so its centre is a mean and needn't be a level. Weight in a distant band can pull a mark far out, and the centre too.", "Densities of states are of both spins, and are converged to about 5%, except beside narrow peaks and in dips. Those at the Fermi level are averaged over about 0.1 eV, so beside a steep edge they take in its tail.", "The rest of the states lies in shells that aren't named, such as most elements' outer s, or in no orbital, as between the atoms. Most metals' empty p shells aren't projected on, so their neighbours' counts and shares take in part of that weight.", "The d shell of La is wide enough to take in part of the neighbours' states, so its weight in the filled states and at the Fermi level can be too high.", "The f shell of La is empty in the free atom, so its count is mixed in from other states, and its weight in the filled states and at the Fermi level depends much on the projection."], "caution": "The crystal's structure or ground state is in some doubt; see the notes after the results.", "values": {"filled_shells": {"La 5d": {"electrons_per_atom": 2.3, "centre_eV": -2.08, "lower_mark_eV": -6.7, "upper_mark_eV": -0.3}, "La 4f": {"electrons_per_atom": 0.1, "centre_eV": -1.5, "lower_mark_eV": -4.4, "upper_mark_eV": -0.2}, "Ga 4s": {"electrons_per_atom": 1.3, "centre_eV": -6.52, "lower_mark_eV": -9.0, "upper_mark_eV": -2.7}, "Ga 4p": {"electrons_per_atom": 2.9, "centre_eV": -2.22, "lower_mark_eV": -5.5, "upper_mark_eV": -0.6}, "Ge 4s": {"electrons_per_atom": 1.5, "centre_eV": -8.8, "lower_mark_eV": -9.6, "upper_mark_eV": -4.5}, "Ge 4p": {"electrons_per_atom": 3.5, "centre_eV": -2.64, "lower_mark_eV": -5.1, "upper_mark_eV": -1.2}}, "states_at_the_fermi_level_per_eV_per_atom": 0.39, "mean_states_per_eV_per_atom_in_ranges_from_the_fermi_level": {"−1.5 to 0 eV": 0.37, "−0.3 to 0 eV": 0.4, "0 to 0.3 eV": 0.47, "0 to 1.5 eV": 0.45}, "shares_at_the_fermi_level_percent": {"La 5d": 41, "Ga 4p": 22, "Ge 4p": 12, "La 4f": 5, "Ga 4s": 4, "Ge 4s": 2, "the rest": 15}, "states_at_the_fermi_level_per_eV_per_atom_of_its_element": {"La 5d": 0.8, "La 4f": 0.099, "Ga 4s": 0.07, "Ga 4p": 0.42, "Ge 4s": 0.048, "Ge 4p": 0.23}}, "structure": {"cell": {"a": 4.404, "c": 11.645}, "sites": [["La", "2a", 0, 0, 0], ["Mg", "4b", 0, 0.5, 0.2483], ["Ga", "2a", 0, 0, 0.3882], ["Ge", "2a", 0, 0, 0.6032]], "relaxed_in": "r²SCAN", "starting_structure": "a calculated one from the Open Quantum Materials Database"}, "ground_state": {"method": "r²SCAN", "program": "our DFT code", "energy_above_hull_meV_per_atom": 18, "magnetic_order": "ferromagnetic"}, "notes_on_the_results": {"notes": ["Within 1.5 eV of the Fermi level the density of states, per eV and atom and averaged over about 0.1 eV, is highest (0.84) at the upper end of that range. Within 1.5 eV of the Fermi level it is lowest (0.29) at −0.75 eV.", "The remaining notes are on the crystal's structure and ground state.", "DFT often gives a metal weak moments that the real one lacks, so this one's may not be real."]}, "run_times": {"this_property": ["Our DFT code, r²SCAN single point with density of states (5 atoms, 9×9×9 k-mesh, 16×16×16 k-mesh for the density of states, spin-polarised): 47 s on 16 vCPUs (AMD EPYC)."]}}